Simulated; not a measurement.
{"property": "adsorption energy", "adsorbate": "CoCp(CO)2", "adsorbate_name": "dicarbonyl(cyclopentadienyl)cobalt", "adsorbate_formula": "C7H5CoO2", "surface": "bare wurtzite ZnO(10-10)", "series": ["Adsorption of CoCp(CO)2 on the bare nonpolar faces of hexagonal semiconductors, changing the compound", "Adsorption of CoCp(CO)2 on bare oxides, changing the oxide", "Adsorption of CoCp(CO)2 on wurtzite ZnO(10-10), changing how the surface is ended"], "definition": "The energy of the slab with one adsorbate, less those of the relaxed clean slab and the free adsorbate, so that a negative one means binding. It has no zero-point, thermal or spin–orbit term.", "method": "Plane-wave PAW DFT, with a dipole correction and Gaussian smearing of 0.01 eV, extrapolated to none. r²SCAN+rVV10 relaxed the slabs at a cutoff of 570 eV with the Γ point. rev-vdW-DF2, RPBE-D3, HSE06-D3 and ωB97M-V are self-consistent single points on those structures, at 510 eV (570 for ωB97M-V). D3 is the dftd3 library's, with zero damping for RPBE and Becke–Johnson damping for HSE06. The free adsorbate is in a box, at Γ, relaxed from a conformer that the learned potential OrbMol chose. The DFT code's cutoffs are the middle of a smooth edge, and its single points have its search for lower electronic states. The slab's runs have no spin, and that with the adsorbate was tested for a magnetic state.", "slab": "The slab was cut from the bulk crystal, with 4 bilayers, of which the lowest 2 are held. Its back is bare and relaxed. Its cell has 64 Zn and 64 O, and one adsorbate on one side, which is 0.75 per nm².", "search": "The learned potential PET-MAD with D3 and another learned potential proposed poses from 240 starts and 48 further moves. DFT took a few steps in 14 trials, and went on to relax 4. The search was for the whole molecule, and didn't look for its reactions, whose products may lie much lower. A further search with PET-MAD, from 80 more starts, let the molecule's ligands slip on its metal, and DFT's trials include its best whole poses. Starts were put in contact, so a barrier may lie between the gas and a structure here.", "known_errors": "Against 25 measured energies of small molecules on bare MgO, TiO₂ and ZnO, r²SCAN+rVV10 passed our check. It missed them by 0.12 eV on average (20% of their mean), always binding too strongly, and changes between like cases by 0.08 eV (23%). The other methods' errors in the energies were 9% in rev-vdW-DF2, 17% in RPBE-D3, 24% in HSE06-D3 and 19% in ωB97M-V. None of those adsorbates had Co, so this case counts as unchecked. In 76 adsorptions of molecules on silicon and, less often, its oxide and nitride, mostly weak ones, the mean differences from our values corrected to CCSD(T) were 8% (0.05 eV) for r²SCAN+rVV10, 10% for rev-vdW-DF2, 12% for ωB97M-V, 15% for RPBE-D3 and 17% for HSE06-D3. In 70 random cases, two searches that were at least as thorough as this one differed by over 0.05 eV in five (by up to 1.2 eV, or about 50%), and in a sixth only one of them found a minimum with the molecule whole. So a lower structure is missed in a few per cent or more. In 25 cases, 1.3 to 2 times the area moved the energy by 0.02 eV on average (1%), and 0.19 at most. In 27 cases on nine crystalline faces, a slab half as thick again moved it by 0.01 eV on average (1%) and 0.08 at most, but on rutile TiO₂(110) the thickness moved it by up to 0.3 eV (12%).", "adsorption_energy_eV": {"r²SCAN+rVV10": -2.04, "rev-vdW-DF2": -1.69, "RPBE-D3": -1.59, "HSE06-D3": -1.98, "ωB97M-V": -1.92}, "agreement": "The 5 functionals agree on the sign. They span 0.45 eV, or 22% of r²SCAN+rVV10's value.", "log10_of_the_desorption_rate_per_s": {"about": "Only an estimate, which takes the binding energy for the barrier. Its prefactor of 1e16 per second is assumed, and could be off by two or three powers of ten. Each 0.1 eV of error in the energy is about another, and r²SCAN+rVV10 mostly binds too strongly, so the true rate is probably higher, and may lie outside the range. A reaction may come first.", "150 °C": {"r²SCAN+rVV10": -8, "range_over_the_functionals": [-8, -3]}, "300 °C": {"r²SCAN+rVV10": -2, "range_over_the_functionals": [-2, 2]}}, "in_r²SCAN+rVV10": {"geometry": {"about": "A bond here is a distance within 0.4 Å of the sum of two covalent radii, or 0.3 Å with H.", "binding": "Its Co is bonded to 1 Zn of the surface; 1 of its C is bonded to 1 O of the surface; 2 of its O are each bonded to 1 Zn of the surface.", "bonds_to_the_surface": {"adsorbate Co (which had bonds to 7 C) to surface Zn (which had bonds to 3 O)": {"ang": [2.41], "bond_index_ICOBI": [0.3]}, "adsorbate C (which had bonds to 1 Co and 1 O) to surface O (which had bonds to 3 Zn)": {"ang": [1.36], "bond_index_ICOBI": [1.08]}, "adsorbate O (which had bonds to 1 C) to surface Zn (which had bonds to 3 O)": {"ang": [2.08, 2.27], "bond_index_ICOBI": [0.18, 0.08]}}, "height_of_its_lowest_C_over_the_outermost_O_ang": 1.21, "its_most_changed_bonds_free_and_adsorbed_ang": {"Co–C": [[1.716, 1.893], [2.052, 2.092], [1.714, 1.69], [2.091, 2.075]], "C–O": [[1.15, 1.243], [1.15, 1.172]], "C–C": [[1.415, 1.438], [1.441, 1.422], [1.405, 1.424], [1.423, 1.409]]}, "angles_free_and_adsorbed_deg": {"at its bonded C": [[180.0], [129.6]]}, "largest_move_in_the_slab_but_for_H_ang": {"Zn": 0.54}, "shortest_distance_to_its_periodic_images_ang": 5.84}, "parts_of_the_energy_eV": {"straining_the_slab": 1.67, "straining_the_adsorbate": 1.49, "between_its_periodic_images_without_the_slab": 0.0, "joining_the_two_in_those_shapes": -5.2}, "rVV10's_term_within_the_whole_eV": -0.55, "bader_charges_e": {"net_on_the_adsorbate's_atoms": 0.13, "at_its_closest_bonds_before_and_after": {"adsorbate Co (which had bonds to 7 C)": [0.67, 0.6], "adsorbate C (which had bonds to 1 Co and 1 O)": [0.97, 1.34], "surface O (which had bonds to 3 Zn)": [-1.24, -1.26], "adsorbate O (which had bonds to 1 C)": [-1.19, -1.25]}}, "dipole_of_the_free_adsorbate_debye": 3.1, "shift_of_the_vacuum_level_on_adsorption_eV": -0.53, "other_relaxed_structures": [{"binding": "1 of its C is bonded to 1 O of the surface; its Co is bonded to 1 Zn of the surface; 2 of its O are each bonded to 1 Zn of the surface.", "closest_bonds": ["adsorbate C (which had bonds to 1 Co and 1 O) to surface O (which had bonds to 3 Zn), 1.36 Å", "adsorbate Co (which had bonds to 7 C) to surface Zn (which had bonds to 3 O), 2.49 Å"], "energy_from_the_same_zero_eV": -1.99}, {"binding": "Its Co is bonded to 1 Zn of the surface.", "closest_bonds": ["adsorbate Co (which had bonds to 7 C) to surface Zn (which had bonds to 3 O), 2.61 Å"], "energy_from_the_same_zero_eV": -1.39}], "structure": {"about": "In Å, from the slab's nearest atom, with z along the outward normal.", "cell_ang": [[12.903, 0.0, 0.0], [0.0, 10.392, 0.0], [0.0, 0.0, 30.0]], "adsorbate": ["Co -0.12 -1.18 2.46", "C -1.24 -0.29 3.96", "C -2.10 -0.84 2.95", "C -1.87 -2.24 2.89", "C -0.85 -2.55 3.83", "C -0.48 -1.35 4.51", "H -1.16 0.75 4.21", "H -2.78 -0.29 2.31", "H -2.38 -2.96 2.26", "H -0.43 -3.53 4.00", "H 0.27 -1.26 5.27", "C -0.02 0.33 1.32", "O -0.04 1.54 1.61", "C 1.46 -1.72 2.21", "O 2.55 -2.14 2.11"], "nearest_atoms_of_the_slab": ["O 0.00 0.00 0.00", "Zn -0.01 3.05 0.16", "O -3.23 -0.14 0.10", "Zn 3.17 -2.00 -0.07", "Zn -0.03 -2.16 0.26", "Zn -1.77 0.56 -0.88", "Zn -3.21 -1.97 -0.25", "Zn 1.76 0.56 -0.90", "O 3.20 -0.13 0.08", "O -1.64 2.49 -0.84", "O 1.60 2.48 -0.85", "O 1.52 -2.73 -0.78", "O -1.56 -2.74 -0.80", "O -3.23 -5.24 0.14", "Zn -1.56 -4.74 -0.68", "O -0.02 4.93 0.16", "O 4.80 -2.71 -0.81", "Zn -4.86 0.51 -0.69", "O 3.20 -5.27 0.12"]}}, "orbital_levels_from_the_vacuum_eV": {"about": "A thin slab's edges differ from a thick crystal's, and may be those of either face. An empty level within 1.2 eV of the vacuum is left out.", "r²SCAN+rVV10": {"clean_slab_over_the_whole_zone": {"highest_filled": -5.9, "lowest_empty": -4.64}, "free_adsorbate": {"highest_filled": -5.24, "lowest_empty": -2.22}, "with_the_adsorbate_on_the_mesh": {"highest_filled": -5.28, "lowest_empty": -4.06, "shares_of_those_on_the_adsorbate": [0.83, 0.02]}}, "HSE06": {"clean_slab_over_the_whole_zone": {"highest_filled": -6.7, "lowest_empty": -4.16}, "free_adsorbate": {"highest_filled": -5.78, "lowest_empty": -1.35}, "with_the_adsorbate_on_the_mesh": {"highest_filled": -5.94, "lowest_empty": -3.67, "shares_of_those_on_the_adsorbate": [0.78, 0.01]}}}, "runs_below": "They are those on the slab with its adsorbate, and any that ran out of memory. The references' had like inputs, and are left out with their warnings. The first steps were stopped after six on purpose, which the DFT code can call a failure.", "run_times": ["relaxations with a learned potential, and not DFT (143 atoms): 42 s on one shared H100.", "search for poses with the learned potential PET-MAD-S 1.6.0 and D3, 2 runs (143 atoms): 1,295 to 1,434 s each on 16 vCPUs (AMD EPYC).", "r²SCAN+rVV10 first steps from several poses in the DFT code, 4 runs (143 atoms): 491 to 1,474 s each on 8 vCPUs (Intel Xeon).", "r²SCAN+rVV10 relaxation, 6 runs (143 atoms): 214 to 699 s each on 8 vCPUs (AMD EPYC, Intel Xeon).", "run in the DFT code that needed more memory, 3 runs: 337 to 1,234 s each on 8 vCPUs (Intel Xeon).", "r²SCAN+rVV10 single point, 2 runs (143 atoms): 249 to 286 s each on 16 vCPUs (AMD EPYC).", "r²SCAN+rVV10 single point (143 atoms): 642 s on 8 vCPUs (Intel Xeon).", "rev-vdW-DF2 and RPBE single points (143 atoms): 135 s on 8 vCPUs (Intel Xeon).", "HSE06 single point (143 atoms): 567 s on 8 vCPUs (AMD EPYC).", "ωB97M-V single point (143 atoms): 1,538 s on 16 vCPUs (Intel Xeon)."]}